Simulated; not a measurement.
{"material": "amorphous SrTiO₃", "defect": "Eu in place of Sr", "method": "These results are calculated by density functional theory, in the hybrid HSE06 unless a key names another functional. The film is modelled by 6 periodic cells, with no surface, which were chosen from 8 for a low energy and a wide gap. First the learned potential PET-MAD-S 1.6 quenched them from the melt at about 60 K/ps, with springs to keep hot anions from pairing. r²SCAN then aged each by keeping whichever of over 100 local disturbances lowered it, and r²SCAN+rVV10 relaxed it to zero stress. Plain r²SCAN then relaxed its atoms once more. Each site is a random Sr atom of a cell. The film only relaxes about the defect, and isn't melted or annealed with it, so an impurity that was there during growth may be bonded otherwise. Our plane-wave PAW DFT code relaxed each charge at fixed volume and spin, first in r²SCAN (500 eV) from distorted starts and from the neighbouring charges' structures, and then in HSE06 (450 eV) from the best of those, at Γ. Spin–orbit coupling and zero-point motion are left out. Charged cells have Kumagai and Oba's correction, and vertical levels that of Gake et al., both in our own code, with the film's dielectric constants from perturbation theory in r²SCAN, at Γ in one to three of its cells.", "known_error": "In our tests, mostly on vacancies, H and main-group guests in oxides and nitrides, a site's thermodynamic level in HSE06 moved by 0.05 eV in VASP at the same structures (root mean square), by 0.2 in a cell four times as large, and by 0.2 with 60% more starts, which moved a mean of six sites by 0.1. Most hardly moved, and a few by 1 eV or more. Those starts moved HSE06's vertical levels by 0.4 eV, and formation energies in both HSE06 and r²SCAN by 0.2, apart from two sites in Si₃N₄. Where we compared them, HSE06's gaps of such cells lay from about 1.5 eV under measured ones (SiO₂ and AlN) to about 1 over (Nb₂O₅), so whether a level near an edge is in a real film's gap isn't settled.", "check_against_measurements": "In HSE06, eleven vertical levels in amorphous oxides were 0.9 eV from measured absorption, photoemission and detrapping energies (root mean square), which misses our bar of 0.6, though an absorption also has the attraction that these leave out. The error in a change was 1.2 eV, against 2.1 for predicting none. HSE06's thermodynamic levels in two silicate glasses failed against redox potentials in melts: under 80% of pairs were in order, and changes were worse than predicting none. A melt compensates each charge and these cells don't, and the errors follow the defect's charge, by about 1 eV for each unit.", "warnings": ["Where a relaxed state has an unpaired hole on the film's anions, its spin was only tried parallel to the 4f shell's."], "definitions": "A level is the Fermi level at which two relaxed charges are equal in energy, whatever barrier lies between them. A vertical level keeps the atoms of its first charge, and has no attraction between electron and hole. Each method's edges are its own highest filled and lowest empty levels of the same cell with nothing added. They can be tail states, and they and the film's own traps can lie on the miscoordinated atoms that a fast quench leaves. U is the level at which a charge gains an electron less that at which it loses one. It is given only at sites where every carrier is on or beside the defect, and the spin on the Eu changes in both steps with no bond between anions made or broken, so its mean needn't be the difference of the mean levels. A carrier counts as spread if under about half of it lies in a sphere of 15 atoms' volume. So small a cell can't hold a shallow, hydrogen-like state. A state with no unpaired electron is spin-restricted. Each method has its own state of each charge, which is the lowest that it found, except that one with a spread carrier has to be 0.7 eV lower to count, and one with a carrier trapped elsewhere 0.5 eV. Charges that weren't tried can be lower, as the film itself can trap further carriers. A bond is any contact within 0.45 Å of the covalent radii's sum that no third atom bridges at over 80°. Formation energies have the Fermi level at the method's own valence edge, and exchange atoms with distorted bcc Eu and fcc Sr. They leave out what the glass itself gained, where undoing the defect shows a gain. If the Eu held all the change, its formal valence would be the charge plus 2. An atom's spin or share is that in its Voronoi cell.", "charges_tried": ["+1", "0", "−1"], "site": "2 of 6", "place_angstrom": [5.58, 0.08, 0.41], "bonds_of_the_Sr_that_was_there_in_r2scan": "O at 2.44, O at 2.50, O at 2.52, O at 2.55, O at 2.63, O at 2.75, O at 3.01 Å", "the_host_cells_atoms_by_number_of_bonds_in_r2scan": {"O": {"3": 7, "4": 38, "5": 17, "6": 1}, "Sr": {"6": 3, "7": 11, "8": 7}, "Ti": {"5": 13, "6": 8}}, "structure_before_relaxing_made_from_the_r2scan_host": {"lattice_angstrom": [[11.534, 0.091, -0.098], [0.096, 11.229, 0.126], [-0.103, 0.135, 11.488]], "positions_angstrom": {"O1": [8.38, 7.95, 10.13], "O2": [4.61, 2.37, 6.83], "O3": [7.2, 2.28, 3.67], "O4": [6.76, 10.89, 2.74], "O5": [7.69, 5.24, 9.97], "O6": [11.36, -0.36, 6.58], "O7": [10.7, 9.31, 10.95], "O8": [5.67, 4.85, 3.62], "O9": [4.94, 5.02, 6.46], "O10": [11.54, 4.86, 2.62], "O11": [4.14, 9.87, 1.78], "O12": [8.51, 5.2, 7.33], "O13": [3.15, 4.48, 2.19], "O14": [4.56, 5.57, 9.33], "O15": [10.23, 6.51, 8.68], "O16": [1.41, 1.75, 7.36], "O17": [5.02, 7.64, 6.05], "O18": [3.76, 7.0, 0.78], "O19": [5.46, 4.65, 0.82], "O20": [0.33, 8.1, 3.6], "O21": [6.53, 7.17, 8.21], "O22": [9.81, 6.85, 0.97], "O23": [11.4, 7.83, 6.53], "O24": [1.62, 9.09, 1.48], "O25": [8.96, 10.91, 8.82], "O26": [3.19, 9.41, 5.49], "O27": [11.47, 4.99, 6.57], "O28": [7.62, 8.98, 4.73], "O29": [4.01, 6.8, 3.72], "O30": [1.6, 4.91, 4.54], "O31": [1.08, 2.58, 1.64], "O32": [8.16, 2.4, 9.45], "O33": [10.43, 3.26, 4.6], "O34": [7.47, 1.26, 6.22], "O35": [4.3, 1.91, 1.58], "O36": [8.81, 4.68, 2.22], "O37": [8.95, 0.12, 3.73], "O38": [-1.6, 1.86, 7.68], "O39": [2.69, 11.01, 11.24], "O40": [9.75, 9.31, 2.16], "O41": [7.08, 6.46, 5.16], "O42": [8.62, 1.1, 1.15], "O43": [3.93, 11.09, 7.53], "O44": [9.85, 6.05, 4.87], "O45": [2.6, 3.55, 10.88], "O46": [1.91, 8.58, 10.61], "O47": [6.22, 7.1, 2.01], "O48": [0.29, 2.51, 9.98], "O49": [0.62, 5.16, 0.01], "O50": [7.99, 9.84, 0.37], "O51": [10.23, 3.5, 0.21], "O52": [2.38, 2.31, 4.07], "O53": [5.19, 2.52, 10.67], "O54": [3.86, 8.23, 8.31], "O55": [6.14, 9.72, 6.91], "O56": [5.38, 0.42, 4.87], "O57": [0.51, 10.89, 3.69], "O58": [8.76, 8.02, 7.04], "O59": [0.46, 11.06, 9.52], "O60": [2.68, 6.05, 7.46], "O61": [5.0, 9.24, 10.86], "O62": [0.21, 11.08, 0.99], "O63": [6.3, 0.81, 8.45], "Sr64": [5.18, 9.21, 3.76], "Sr65": [6.05, 3.64, 8.62], "Sr66": [1.92, 0.25, 5.49], "Sr67": [8.41, 7.09, 3.1], "Sr68": [1.54, 6.69, 1.9], "Sr69": [2.83, 1.34, 9.32], "Sr70": [2.33, 0.44, 1.95], "Sr71": [2.2, 6.3, 9.93], "Sr72": [10.47, 1.81, 2.69], "Sr73": [7.65, 3.33, 0.41], "Sr74": [10.14, 9.52, 5.13], "Sr75": [10.64, 9.05, 8.55], "Sr76": [5.95, 6.85, 10.92], "Sr77": [9.91, 0.92, 10.69], "Sr78": [8.11, 4.1, 5.07], "Sr79": [2.45, 3.83, 6.55], "Sr80": [1.92, 7.34, 5.42], "Sr81": [4.8, 2.63, 3.85], "Sr82": [10.02, 4.0, 8.96], "Sr83": [6.84, 9.65, 9.26], "Ti84": [10.31, 6.44, 6.81], "Ti85": [1.03, 10.15, 11.15], "Ti86": [4.27, 9.33, 6.96], "Ti87": [4.43, 6.47, 7.77], "Ti88": [-0.35, 4.73, 4.76], "Ti89": [0.15, 9.56, 2.52], "Ti90": [4.87, 5.97, 2.19], "Ti91": [7.12, 8.12, 6.22], "Ti92": [3.61, 8.89, 0.33], "Ti93": [4.18, 3.4, 11.87], "Ti94": [9.34, 8.48, 0.13], "Ti95": [5.41, 0.78, 6.79], "Ti96": [8.18, 6.44, 8.71], "Ti97": [11.46, 0.96, 7.76], "Ti98": [0.76, 3.48, 11.42], "Ti99": [7.25, 0.69, 4.36], "Ti100": [10.25, 5.04, 1.25], "Ti101": [8.2, 1.19, 8.06], "Ti102": [8.43, 10.74, 2.06], "Ti103": [5.31, 6.03, 5.0], "Ti104": [1.8, 3.7, 3.04], "Eu105": [5.58, 0.08, 0.41]}}, "gap_in_hse06_ev": 5.0, "gap_in_r2scan_ev": 3.65, "levels": [{"charges": "+1/0", "above_valence_edge_in_hse06_ev": 2.6, "below_conduction_edge_in_hse06_ev": 2.4, "above_valence_edge_in_r2scan_ev": 1.8}, {"charges": "0/−1", "above_valence_edge_in_hse06_ev": 4.21, "below_conduction_edge_in_hse06_ev": 0.79, "above_valence_edge_in_r2scan_ev": 3.52, "notes_on_hse06": ["Here a carrier lies mainly on the film's atoms beyond the defect's first neighbours at charge −1, in a trap that the film has anyway or that the defect made."]}], "vertical_levels": [{"from_charge": "+1", "to_charge": "0", "above_valence_edge_in_hse06_ev": 3.91, "below_conduction_edge_in_hse06_ev": 1.1}, {"from_charge": "0", "to_charge": "+1", "above_valence_edge_in_hse06_ev": 1.38, "below_conduction_edge_in_hse06_ev": 3.63}], "gained_by_the_glass_itself_in_hse06_ev": 0.03, "states_in_hse06": [{"charge": "+1", "unpaired_electrons": 6, "carriers": "on or beside the defect", "lowest_of_the_charges_tried_at_fermi_levels": "below 2.60 eV", "formation_energy_in_r2scan_ev": -1.76, "correction_included_in_hse06_ev": 0.18, "bonds_of_the_added_Eu": "O at 2.19, O at 2.28, O at 2.33, O at 2.36, O at 2.50, O at 2.79, O at 2.95 Å", "atoms_with_most_spin": [{"atom": "Eu105", "spin": 6.04}], "unpaired_electrons_tried_in_either_method": [6], "starts": {"HSE06": 1, "r²SCAN": 8}, "largest_force_ev_per_angstrom": 0.014, "relaxed_positions_of_atoms_that_moved_over_0.15_angstrom": {"O35": [4.36, 1.77, 1.7], "O45": [2.68, 3.35, 10.97], "O49": [0.79, 5.16, -0.01], "O53": [5.27, 2.31, 10.85], "O61": [5.0, 9.44, 10.96], "Ti93": [4.21, 3.27, 11.97], "Eu105": [5.46, 0.0, 0.6]}}, {"charge": "0", "unpaired_electrons": 7, "carriers": "on or beside the defect", "lowest_of_the_charges_tried_at_fermi_levels": "above 2.60 eV and below 4.21 eV", "formation_energy_in_r2scan_ev": 0.04, "bonds_of_the_added_Eu": "O at 2.39, O at 2.44, O at 2.50, O at 2.57, O at 2.63, O at 2.74 Å", "atoms_with_most_spin": [{"atom": "Eu105", "spin": 6.93}], "unpaired_electrons_tried_in_either_method": [7], "starts": {"HSE06": 2, "r²SCAN": 12}, "largest_force_ev_per_angstrom": 0.046, "relaxed_positions_of_atoms_that_moved_over_0.15_angstrom": {"O18": [3.83, 7.13, 0.98], "O23": [11.49, 7.82, 6.68], "O34": [7.5, 1.08, 6.25], "O36": [8.73, 4.68, 2.35], "O45": [2.64, 3.1, 10.97], "O46": [1.88, 8.47, 10.71], "O49": [0.87, 5.1, -0.42], "O51": [10.17, 3.67, 0.2], "O53": [5.33, 2.55, 10.77], "O54": [3.72, 8.18, 8.27], "O60": [2.69, 6.01, 7.25], "Sr68": [1.47, 6.69, 1.39], "Sr70": [2.3, 0.54, 1.84], "Sr71": [1.41, 6.69, 9.17], "Sr75": [10.44, 9.15, 8.52], "Sr76": [5.78, 6.81, 10.89], "Sr80": [1.93, 7.33, 5.24], "Ti100": [10.13, 5.04, 1.38]}}, {"charge": "−1", "unpaired_electrons": 8, "carriers": "some trapped elsewhere in the film", "lowest_of_the_charges_tried_at_fermi_levels": "above 4.21 eV", "formation_energy_in_r2scan_ev": 3.57, "correction_included_in_hse06_ev": 0.04, "bonds_of_the_added_Eu": "O at 2.41, O at 2.47, O at 2.49, O at 2.51, O at 2.68, O at 2.76, O at 3.05 Å", "atoms_with_most_spin": [{"atom": "Eu105", "spin": 6.93}, {"atom": "Ti90", "spin": 0.82, "from_the_added_atom_angstrom": 5.7, "bonds": "O at 1.81, O at 2.05, O at 2.07, O at 2.10, O at 2.22, O at 2.27 Å"}], "other_minima": [{"uncorrected_energy_over_this_in_hse06_ev": 0.1, "unpaired_electrons": 8}, {"uncorrected_energy_over_this_in_hse06_ev": 0.19, "unpaired_electrons": 8}], "unpaired_electrons_tried_in_either_method": [8], "starts": {"HSE06": 3, "r²SCAN": 14}, "largest_force_ev_per_angstrom": 0.021, "relaxed_positions_of_atoms_that_moved_over_0.15_angstrom": {"O8": [5.71, 4.73, 3.77], "O29": [3.93, 6.77, 3.85], "O34": [7.52, 1.11, 6.23], "O53": [5.08, 2.44, 10.56], "Sr68": [1.66, 6.71, 2.04], "Sr78": [8.03, 4.18, 4.96]}}]}